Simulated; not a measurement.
{"material": "amorphous SiO₂/largely crystalline HfO₂ with an oxide layer of 75% Li and 25% V", "family": "dipole layers between amorphous silica and largely crystalline hafnia", "design": {"dopant": "V", "codopant": "Li", "share": 75}, "added_cations_1e14_per_cm2": {"Li": 5.44, "V": 1.81}, "method": "Learned potentials made this structure. NEP89 quenched the two films, and PET-MAD relaxed them, and then, with every mass set to 25 u, melted the middle of the stack at 5000 K, held it at 3200 K for 4.5 ps, cooled it to 1400 K in 9 ps and then to 100 K, and relaxed it. r²SCAN at 500 eV (PAW, Γ point, dipole correction) then relaxed it for up to 12 steps, towards 0.12 eV/Å. Atoms tagged 0 stayed where the potentials put them, and those tagged 2 moved as one body. The undoped stacks' and crystalline oxides' values were calculated beforehand in the DFT code, with the same PAW files. A threshold shift is the vacuum step of a blank, which is the same stack with a layer of HfO₂, less this stack's.", "check_against_measurements": "This method missed its check: for six elements, differences between mean shifts were 0.32 V off, where 0.25 was allowed and predicting no change gives 0.44. That supports a large change's direction, and not its size. The other quantities are unchecked. No measured shift was compared for Li. No measured shift was compared for V.", "limits": "There is no silicon channel, gate metal or fixed charge, and the layer was put at the interface by hand. The potentials have no explicit long-range electrostatics. PET-MAD's energies favour large dipoles more than r²SCAN's do, so it probably exaggerates differences between layers. The slab's free faces can set its gap. The melt's height is fixed by an assumed volume for each oxide, which the added thickness mostly repeats.", "note": "This is one small glass. Its step scatters from glass to glass by 0.6 to 1.2 V, depending on the layer, so only the mean of many is a prediction. A state's shares are as the DFT code divides it among the atoms, and another division would give other shares.", "zero_of_the_shifts": "The blank only adds HfO₂ to HfO₂, which should shift nothing, yet its vacuum step lies 0.26 ± 0.05 V from that of the stack with no layer, for an unknown cause. So the zero of these shifts is unsure by about that much, and those from the blank were mostly more negative than the measured ones.", "threshold_shift_of_all_cells_V": {"mean": -0.813, "standard_error": 0.087, "cells": 126, "mean_from_the_stack_with_no_layer": -0.547}, "r2SCAN": {"vacuum_step_hafnia_less_silica_eV": -1.411, "slab_gap_eV": 1.076, "highest_filled_state_shares": {"Si": 0.05, "O": 0.93, "Hf": 0.0, "Li": 0.02, "V": 0.0}, "lowest_empty_state_shares": {"Si": 0.0, "O": 0.26, "Hf": 0.04, "Li": 0.01, "V": 0.69}, "threshold_shift_V": 0.164, "largest_force_left_eV_per_angstrom": 0.053, "dopants": {"Li": {"effective_coordination_number": 2.51, "oxygen_bond_angstrom": 1.917, "share_of_its_oxygens_on_Si": 0.57, "share_of_its_oxygens_on_Hf": 0.5}, "V": {"effective_coordination_number": 3.76, "oxygen_bond_angstrom": 1.704, "share_of_its_oxygens_on_Si": 0.25, "share_of_its_oxygens_on_Hf": 0.88}}, "Si_O_Si_bridges": 40, "oxygens_on_one_Si": 16, "O_O_bonds": 0}, "structure_from_the_learned_potentials": {"cell_angstrom": [10.5, 10.5, 28.0], "elements": "Si O O O O O O Si O Si O O Si O Si Si O O O O O O O Si O Si Si Si O Si O O Si O Si O O O Si Si O O O O O O Si Si O O O O O O Si Si O O O O O Si Si O O O O Si O Si O Si Hf O O Hf O O Hf Hf Hf O O Hf O O Hf O O O O O O Hf Hf O O Hf O O O O O O O O Hf O O Hf O O Hf Hf O O Hf O O O O O O Hf O Hf O O O Hf O O O Hf Hf Hf Hf O O O O O Hf Hf Li O O Li O Li O O O Li V O Li Li O V", "tags": "1110101010101110100110010101011000111110100101100001110011010011010000012111122211122211212122121112111211122212212212112221211112122121212122221111111111111111", "positions_angstrom": [[6.553, 1.421, 15.761], [2.734, 10.138, 11.132], [9.325, 2.654, 15.481], [4.388, 4.452, 6.104], [0.64, 9.002, 13.004], [7.135, 4.186, 6.037], [2.301, 5.654, 13.377], [8.097, 5.47, 6.413], [5.402, 4.144, 12.246], [2.338, 1.19, 5.848], [6.393, 1.174, 9.816], [5.652, 2.505, 7.482], [5.148, 7.129, 9.6], [6.84, 6.782, 9.873], [6.937, 4.013, 11.894], [0.326, 8.301, 8.474], [8.711, 8.502, 12.472], [5.387, 7.601, 8.082], [7.51, 8.94, 7.015], [6.896, 10.255, 12.118], [4.995, 0.956, 15.739], [2.685, 3.723, 7.816], [7.8, 0.941, 7.606], [1.104, 3.122, 11.212], [9.202, 10.196, 5.46], [6.332, 1.072, 11.41], [0.176, 9.542, 5.791], [1.597, 6.077, 11.975], [9.549, 5.746, 5.712], [3.3, 1.15, 11.072], [0.03, 6.513, 12.19], [5.148, 8.707, 5.82], [6.307, 1.23, 8.253], [0.181, 9.492, 7.405], [2.818, 8.624, 10.465], [0.254, 7.597, 17.202], [9.594, 8.363, 9.432], [4.266, 5.921, 10.004], [7.28, 5.345, 9.15], [5.132, 10.328, 6.076], [7.924, 4.392, 13.123], [1.743, 5.409, 5.876], [5.978, 4.854, 8.318], [1.643, 4.696, 11.107], [0.517, 6.892, 7.683], [3.45, 1.737, 9.544], [9.711, 8.0, 16.022], [0.481, 6.482, 6.109], [0.49, 7.967, 5.324], [2.345, 2.781, 5.391], [3.814, 0.568, 5.531], [4.432, 8.486, 10.231], [1.805, 8.579, 9.204], [10.34, 2.987, 12.192], [2.765, 4.144, 6.246], [6.256, 7.944, 6.751], [7.571, 4.41, 10.433], [6.807, 2.224, 14.397], [8.501, 5.274, 7.988], [4.761, 1.276, 11.837], [6.557, 0.323, 5.413], [7.849, 10.387, 6.344], [8.563, 10.178, 12.268], [2.472, 0.143, 14.754], [1.267, 0.123, 5.219], [1.04, 2.63, 9.627], [5.297, 0.058, 7.702], [2.272, 2.344, 8.562], [1.971, 1.234, 7.432], [5.749, 4.013, 6.928], [7.004, 6.656, 6.133], [10.017, 7.758, 13.066], [10.06, 2.31, 22.346], [7.204, 0.539, 19.121], [7.545, 3.896, 19.112], [0.68, 5.866, 18.418], [1.924, 0.548, 19.159], [3.662, 4.059, 22.772], [2.22, 7.558, 21.251], [4.811, 5.807, 22.339], [3.553, 4.445, 17.542], [6.857, 2.545, 16.937], [8.216, 8.15, 16.5], [10.058, 5.81, 22.354], [6.06, 5.808, 20.754], [6.102, 0.557, 22.72], [1.057, 2.401, 18.459], [2.086, 4.213, 19.107], [8.911, 7.561, 22.781], [4.701, 6.585, 18.056], [8.914, 0.566, 22.781], [4.53, 0.98, 18.409], [8.912, 4.058, 22.776], [4.809, 9.305, 22.344], [1.057, 9.283, 18.55], [0.81, 9.303, 20.769], [9.235, 5.636, 18.364], [8.822, 2.583, 13.492], [1.101, 0.88, 16.909], [0.853, 4.061, 22.719], [7.348, 7.572, 19.098], [4.32, 4.68, 15.648], [7.255, 5.158, 16.727], [3.338, 9.306, 20.957], [10.381, 9.514, 15.564], [2.955, 9.192, 17.393], [3.143, 6.158, 15.052], [8.59, 2.311, 20.957], [0.854, 0.56, 22.719], [7.476, 7.56, 21.247], [0.343, 4.061, 17.369], [3.662, 7.558, 22.771], [10.061, 9.309, 22.356], [6.658, 5.71, 18.52], [8.589, 9.312, 20.97], [3.334, 5.808, 20.956], [8.789, 3.894, 17.358], [0.817, 2.309, 20.763], [7.62, 0.25, 16.275], [7.267, 2.334, 11.889], [0.808, 5.812, 20.767], [3.341, 2.307, 20.962], [6.103, 4.064, 22.719], [6.034, 2.205, 18.74], [3.663, 0.556, 22.775], [7.68, 9.294, 18.087], [5.13, 4.098, 18.627], [2.346, 2.221, 11.846], [2.267, 5.892, 16.82], [7.476, 0.561, 21.253], [1.797, 7.532, 19.182], [8.588, 5.811, 20.966], [6.102, 7.554, 22.715], [9.634, 0.861, 16.429], [7.473, 4.061, 21.247], [3.323, 0.732, 16.803], [4.809, 2.308, 22.352], [9.556, 2.045, 18.084], [6.063, 2.314, 20.769], [9.836, 7.215, 14.599], [0.852, 7.56, 22.729], [6.063, 9.304, 20.762], [2.224, 4.058, 21.246], [2.226, 0.557, 21.248], [6.394, 4.444, 15.163], [9.642, 9.86, 18.125], [8.991, 0.543, 13.598], [5.054, 2.614, 13.388], [4.55, 7.608, 15.578], [4.021, 4.628, 11.122], [5.606, 9.075, 17.626], [2.811, 2.643, 17.178], [9.19, 0.245, 10.963], [4.847, 9.871, 19.392], [1.395, 9.403, 14.521], [2.342, 7.418, 11.467], [8.307, 7.857, 10.534], [9.273, 10.279, 9.276], [2.1, 7.996, 14.955], [4.374, 8.046, 17.194]]}, "structure_after_r2SCAN": {"cell_angstrom": [10.5, 10.5, 28.0], "elements": "Si O O O O O O Si O Si O O Si O Si Si O O O O O O O Si O Si Si Si O Si O O Si O Si O O O Si Si O O O O O O Si Si O O O O O O Si Si O O O O O Si Si O O O O Si O Si O Si Hf O O Hf O O Hf Hf Hf O O Hf O O Hf O O O O O O Hf Hf O O Hf O O O O O O O O Hf O O Hf O O Hf Hf O O Hf O O O O O O Hf O Hf O O O Hf O O O Hf Hf Hf Hf O O O O O Hf Hf Li O O Li O Li O O O Li V O Li Li O V", "tags": "1110101010101110100110010101011000111110100101100001110011010011010000012111122211122211212122121112111211122212212212112221211112122121212122221111111111111111", "positions_angstrom": [[6.661, 1.564, 15.729], [2.766, 10.178, 11.114], [9.432, 2.818, 15.433], [4.388, 4.452, 6.104], [0.741, 9.122, 12.949], [7.135, 4.186, 6.037], [2.363, 5.725, 13.388], [8.097, 5.47, 6.413], [5.428, 4.184, 12.224], [2.338, 1.19, 5.848], [6.412, 1.162, 9.815], [5.652, 2.505, 7.482], [5.159, 7.147, 9.603], [6.847, 6.796, 9.871], [6.961, 4.053, 11.864], [0.326, 8.301, 8.474], [8.799, 8.588, 12.483], [5.387, 7.601, 8.082], [7.51, 8.94, 7.015], [6.962, 10.315, 12.152], [5.1, 1.108, 15.693], [2.685, 3.723, 7.816], [7.8, 0.941, 7.606], [1.167, 3.174, 11.202], [9.202, 10.196, 5.46], [6.376, 1.104, 11.409], [0.176, 9.542, 5.791], [1.668, 6.129, 11.976], [9.549, 5.746, 5.712], [3.342, 1.183, 11.058], [0.105, 6.592, 12.187], [5.148, 8.707, 5.82], [6.307, 1.23, 8.253], [0.181, 9.492, 7.405], [2.845, 8.662, 10.447], [0.39, 7.775, 17.172], [9.605, 8.386, 9.448], [4.269, 5.951, 10.017], [7.282, 5.362, 9.135], [5.132, 10.328, 6.076], [7.971, 4.47, 13.06], [1.743, 5.409, 5.876], [5.978, 4.854, 8.318], [1.711, 4.744, 11.113], [0.517, 6.892, 7.683], [3.473, 1.758, 9.528], [9.856, 8.18, 15.985], [0.481, 6.482, 6.109], [0.49, 7.967, 5.324], [2.345, 2.781, 5.391], [3.814, 0.568, 5.531], [4.46, 8.519, 10.218], [1.811, 8.591, 9.203], [10.408, 3.056, 12.18], [2.765, 4.144, 6.246], [6.256, 7.944, 6.751], [7.588, 4.424, 10.402], [6.904, 2.339, 14.356], [8.501, 5.274, 7.988], [4.801, 1.299, 11.828], [6.557, 0.323, 5.413], [7.849, 10.387, 6.344], [8.633, 10.261, 12.274], [2.581, 0.315, 14.682], [1.267, 0.123, 5.219], [1.061, 2.658, 9.633], [5.297, 0.058, 7.702], [2.272, 2.344, 8.562], [1.971, 1.234, 7.432], [5.749, 4.013, 6.928], [7.004, 6.656, 6.133], [10.135, 7.871, 13.04], [10.215, 2.51, 22.294], [7.362, 0.742, 19.073], [7.704, 4.075, 19.054], [0.82, 6.053, 18.368], [2.078, 0.743, 19.092], [3.817, 4.259, 22.72], [2.375, 7.758, 21.199], [4.966, 6.007, 22.287], [3.709, 4.64, 17.516], [6.952, 2.718, 16.876], [8.361, 8.345, 16.46], [10.213, 6.009, 22.302], [6.215, 6.008, 20.702], [6.257, 0.757, 22.668], [1.198, 2.596, 18.398], [2.223, 4.411, 19.057], [9.066, 7.761, 22.729], [4.859, 6.757, 18.004], [9.069, 0.766, 22.729], [4.685, 1.152, 18.365], [9.066, 4.258, 22.724], [4.964, 9.505, 22.292], [1.206, 9.468, 18.502], [0.965, 9.503, 20.717], [9.367, 5.817, 18.306], [8.888, 2.691, 13.462], [1.24, 1.083, 16.841], [1.008, 4.261, 22.667], [7.507, 7.769, 19.052], [4.46, 4.854, 15.625], [7.39, 5.327, 16.674], [3.493, 9.506, 20.905], [10.542, 9.678, 15.519], [3.103, 9.372, 17.353], [3.268, 6.31, 15.005], [8.744, 2.511, 20.905], [1.009, 0.76, 22.667], [7.63, 7.76, 21.195], [0.49, 4.254, 17.307], [3.817, 7.758, 22.719], [10.216, 9.509, 22.304], [6.835, 5.898, 18.466], [8.744, 9.512, 20.918], [3.489, 6.008, 20.904], [8.935, 4.072, 17.29], [0.972, 2.508, 20.711], [7.745, 0.424, 16.264], [7.291, 2.383, 11.866], [0.963, 6.012, 20.715], [3.496, 2.507, 20.91], [6.258, 4.264, 22.667], [6.173, 2.392, 18.692], [3.818, 0.756, 22.723], [7.826, 9.489, 18.045], [5.281, 4.284, 18.599], [2.405, 2.27, 11.834], [2.421, 6.089, 16.782], [7.631, 0.761, 21.201], [1.95, 7.723, 19.13], [8.742, 6.011, 20.914], [6.257, 7.754, 22.663], [9.775, 1.027, 16.379], [7.628, 4.261, 21.195], [3.449, 0.913, 16.784], [4.964, 2.508, 22.3], [9.705, 2.232, 18.023], [6.218, 2.514, 20.717], [9.982, 7.358, 14.587], [1.007, 7.76, 22.677], [6.218, 9.504, 20.71], [2.379, 4.257, 21.194], [2.38, 0.757, 21.196], [6.455, 4.595, 15.16], [9.793, 10.049, 18.073], [9.072, 0.65, 13.589], [5.117, 2.667, 13.39], [4.694, 7.76, 15.528], [4.045, 4.61, 11.08], [5.75, 9.242, 17.564], [2.97, 2.833, 17.156], [9.233, 0.327, 10.957], [4.996, 10.042, 19.334], [1.532, 9.555, 14.448], [2.406, 7.472, 11.476], [8.323, 7.87, 10.562], [9.316, 10.3, 9.288], [2.235, 8.153, 14.914], [4.513, 8.214, 17.133]]}, "run_times": ["melt and quench of 2 cells with the learned potential PET-MAD, 64 runs (160 atoms): 2,052 to 5,844 s each on 4 vCPUs (AMD EPYC, Intel Xeon).", "r²SCAN relaxation, 127 runs (160 atoms): 99 to 671 s each on 16 vCPUs (AMD EPYC, Intel Xeon).", "HSE06 single point, 4 runs (160 atoms): 463 to 882 s each on 16 vCPUs (AMD EPYC, Intel Xeon)."]}